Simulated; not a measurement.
{"formula": "Ga2SnGeS6", "space_group": "Fdd2", "property": "piezoelectric response", "method": {"name": "r²SCAN+rVV10, from the Berry phases and stresses of strained cells, the Born charges and the vibrations at Γ, at 0 K, with the response to a field in r²SCAN", "program": "dft", "known_error": "In our tests of r²SCAN on three crystals like wurtzite, d₃₃ was 2 to 20% from the measured one, and a soft crystal's coefficients, or those whose electrons' and atoms' parts largely cancel, can be much further off."}, "notes": ["The coefficients are the independent ones of one domain, in Voigt's notation, with x along a and y in the plane of a and b. e is for a held strain, and d for a free crystal. Both change sign in the inverted crystal.", "The values leave out spin–orbit coupling.", "The remaining notes are on the crystal's structure and ground state.", "The gap in r²SCAN+rVV10 is typically 20 to 30% too narrow, by our tests."], "caution": "Some of these results are doubtful; see the notes after them.", "structure": {"cell": {"a": 7.167, "b": 45.27, "c": 11.646}, "sites": [["Ga", "16b", 0.0075, 0.1844, 0], ["Ga", "16b", 0.0268, 0.1336, 0.2306], ["Sn", "16b", 0.04, 0.3256, 0.0976], ["Ge", "8a", 0, 0, 0.3129], ["Ge", "8a", 0, 0, 0.8022], ["S", "16b", -0.0021, 0.0397, 0.2031], ["S", "16b", 0.0135, 0.3695, 0.924], ["S", "16b", -0.0049, 0.1441, 0.8933], ["S", "16b", 0.0074, 0.2544, 0.1773], ["S", "16b", 0.0172, 0.0392, 0.6861], ["S", "16b", 0.0923, 0.1809, 0.1857]], "relaxed_in": "r²SCAN+rVV10", "starting_structure": "a calculated one from the Materials Project"}, "values": {"largest_longitudinal_e_C_per_m2": null, "largest_longitudinal_d_pC_per_N": null, "largest_shear_d_pC_per_N": null, "size_of_hydrostatic_d_pC_per_N": null, "largest_longitudinal_g_mV_m_per_N": null, "largest_thickness_coupling_k2_percent": null, "largest_shear_thickness_coupling_k2_percent": null, "largest_clamped_film_e31f_C_per_m2": null, "largest_harvesting_figure_GPa": null, "e_C_per_m2": null, "d_pC_per_N": null}, "ground_state": {"method": "r²SCAN+rVV10", "program": "dft", "energy_above_hull_meV_per_atom": 48, "magnetic_order": "none"}, "notes_on_the_results": {"notes": ["No reliable coefficients were found. With the atoms free, the lowest eigenvalue of the elastic constants, which counts a shear's constant twice, is −36.3 GPa, and still −11.9 GPa with the vibrations and strains stiffened by their likely error, so in this method the structure is mechanically unstable. The lowest eigenvalue belongs to the strain ε₄, with x along a and y in the plane of a and b. What the strained cells gave in r²SCAN+rVV10 follows. Those numbers are for a cell that is held in this shape, and don't count as results. Elastic constants, with the atoms free and no field: C₁₁ = 73.4, C₁₂ = 21.7, C₁₃ = 12.8, C₂₂ = 59.2, C₂₃ = 15.0, C₃₃ = 43.8, C₄₄ = −18.1, C₅₅ = 13.4 and C₆₆ = 13.8 GPa. Piezoelectric stress coefficients, with x along a and y in the plane of a and b: e₁₅ = −0.24, e₂₄ = −3.30, e₃₁ = 0.19, e₃₂ = −0.64 and e₃₃ = −0.45 C/m².", "The lowest vibration at Γ, at 18 cm⁻¹, is too near zero to tell whether the crystal would distort."]}, "run_times": {"this_property": ["r²SCAN+rVV10 finite-difference Γ-point phonons with their ground state (40 atoms, 21 k-points): 13 min on 16 vCPUs (Intel Xeon 6975P-C).", "r²SCAN DFPT permittivity and Born charges with their ground state (40 atoms, 21 k-points, further k-points of its own for the field's response): 5.2 min on 16 vCPUs (Intel Xeon).", "r²SCAN+rVV10 single point with Berry-phase polarisation (40 atoms, 5×5×5 k-mesh): 3.4 min on 4 vCPUs (Intel Xeon 6975P-C).", "r²SCAN+rVV10 single point with Berry-phase polarisation, 4 runs (40 atoms, 5×5×5 k-mesh): 44 to 82 s each on 16 vCPUs (AMD EPYC), summing to 4.2 min.", "r²SCAN+rVV10 single point with Berry-phase polarisation, 2 runs (40 atoms, 5×5×5 k-mesh): 6 s each on one H100 GPU.", "Together these used 6.3 vCPU-hours and 11 s of an H100."]}}